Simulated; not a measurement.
{"formula": "LiPbP3O9", "space_group": "P-1", "property": "large polarons", "method": {"name": "r²SCAN, by Fröhlich's model and Feynman's solution of it, from the band masses, the Born charges and the vibrations at Γ", "program": "dft", "known_error": "In our tests on six simple semiconductors and halides, the electrons' coupling lay within 20% of the value that follows from measurements in five (listed by Devreese, arXiv:cond-mat/0004497) and was half of it in CuCl (whose measured phonon we took from memory), and holes, edges of d or f bands and compounds of Pb, Bi or Po weren't tested."}, "notes": ["Spin–orbit coupling is left out. Where an edge is made of the levels of Pb, other than s levels, it can change that carrier's mass severalfold, and the other values change with the mass.", "Masses are in electron masses, at the polar phonons' energy from each band edge, and α is the Fröhlich coupling. The model leaves out short-range forces, which can trap a carrier whatever its α.", "Here k is in the reciprocal vectors of the cell that is given.", "The remaining notes are on the crystal's structure and ground state.", "The gap in r²SCAN is typically 20 to 30% too narrow, by our tests.", "With spin–orbit coupling a gap in r²SCAN is usually too narrow, so it needn't be nearer the real one than the gap without."], "values": {"electron_frohlich_coupling": 5.92, "electron_polaron_binding_meV": null, "electron_polaron_mass_m_e": null, "hole_frohlich_coupling": 7.8, "hole_polaron_binding_meV": null, "hole_polaron_mass_m_e": null, "mean_longitudinal_polar_phonon_meV": 48}, "structure": {"cell": {"a": 6.793, "b": 7.267, "c": 7.432, "alpha": 83.64, "beta": 79.53, "gamma": 82.07}, "sites": [["Li", "2i", 0.04, 0.1739, 0.1724], ["Pb", "2i", 0.4754, 0.7699, 0.8476], ["P", "2i", 0.0857, 0.6132, 0.2163], ["P", "2i", 0.2664, 0.842, 0.4395], ["P", "2i", 0.3489, 0.2808, 0.7719], ["O", "2i", 0.1262, 0.7464, 0.0491], ["O", "2i", 0.1415, 0.4098, 0.2027], ["O", "2i", 0.1494, 0.3517, 0.6924], ["O", "2i", 0.18, 0.6675, 0.3829], ["O", "2i", 0.2047, 0.8498, 0.6417], ["O", "2i", 0.233, 0.0095, 0.3103], ["O", "2i", 0.3243, 0.1138, 0.908], ["O", "2i", 0.4332, 0.4334, 0.8417], ["O", "2i", 0.4922, 0.2255, 0.5839]], "relaxed_in": "r²SCAN", "starting_structure": "a measured one from the Crystallography Open Database"}, "ground_state": {"method": "r²SCAN", "program": "dft", "energy_above_hull_meV_per_atom": 1, "magnetic_order": "none"}, "notes_on_the_results": {"notes": ["ε∞ is 2.89 and ε₀ is 10.6, and 1/ε∞ − 1/ε₀, as a mean over directions, is 0.250. The longitudinal polar modes that screen most lie between 15 and 156 meV. One mean stands for them only roughly.", "Electrons, at the zone-boundary point k = (0, 0, 0.5): the conductivity mass is 1.3, and α uses ⟨√m⟩² = 1.6. Summed over the polar modes, α is 5.92, and with a mean phonon of 47 meV the length √(ħ/2mω) is 7.1 Å. The polaron is bound by 314 meV, and its mass is 13. With the band's anisotropy, the coupling adds to the polaron's mass, to first order, as α = 7.34 would in a round band. By direction and band, the masses run from about 0.75 to 8.1 or more, so one mass stands for them only roughly. The polaron's binding and mass count as no value, since so strongly coupled a carrier may well trap itself and hop, which a large polaron's model doesn't describe.", "Holes, at a point near k = (0.45, 0.45, 0.31): the conductivity mass is 2.7, and α uses ⟨√m⟩² = 3.0. Summed over the polar modes, α is 7.80, and with a mean phonon of 49 meV the length √(ħ/2mω) is 5.1 Å. The polaron is bound by 463 meV, and its mass is 120. With the band's anisotropy, the coupling adds to the polaron's mass, to first order, as α = 10.08 would in a round band. By direction and band, the masses run from about 1.2 to 13 or more, so one mass stands for them only roughly. The polaron's binding and mass count as no value, since so strongly coupled a carrier may well trap itself and hop, which a large polaron's model doesn't describe.", "Each band within 0.12 eV of an edge is calculated out to 0.4 Å⁻¹ from it, and interpolated smoothly between the calculated directions. The conductivity mass is from the carriers' mean squared speed in those bands, by Boltzmann's weights. Their kT is set to two fifths of the phonons' energy, so that a parabolic band's current would be carried at that energy.", "For the coupling and the range of masses, a band is taken as a parabola in each direction, which understates α and the polaron's mass where it flattens further out. Where it doesn't reach the phonons' energy, the parabola is fitted where it comes nearest to that, and is rough. In the coupling, a split-off band counts by its Boltzmann factor at 300 K, or is left out if it's over 0.04 eV away and flat in some direction. A polaron's mass is the conductivity mass times the factor that Feynman's whole solution gives for the ellipsoid that best fits its band."]}, "run_times": {"this_property": ["r²SCAN DFPT Γ-point phonons, permittivity and Born charges with their ground state (28 atoms, 36 k-points, further k-points of its own for the field's response): 2.4 min on 16 vCPUs (Intel Xeon).", "r²SCAN single point with band energies, 2 runs (28 atoms, 36 k-points): 26 s (bands at 189 k-points) and 36 s (bands at 392 k-points) on 16 vCPUs (Intel Xeon).", "Together these used 55 vCPU-minutes."]}}